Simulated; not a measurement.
{"material": "amorphous SiO₂/largely crystalline HfO₂ with an oxide layer of 75% Th and 25% Sr", "family": "dipole layers between amorphous silica and largely crystalline hafnia", "design": {"dopant": "Sr", "codopant": "Th", "share": 75}, "added_cations_1e14_per_cm2": {"Sr": 1.81, "Th": 5.44}, "method": "Learned potentials made this structure. NEP89 quenched the two films, and PET-MAD relaxed them, and then, with every mass set to 25 u, melted the middle of the stack at 5000 K, held it at 3200 K for 4.5 ps, cooled it to 1400 K in 9 ps and then to 100 K, and relaxed it. r²SCAN at 500 eV (PAW, Γ point, dipole correction) then relaxed it for up to 12 steps, towards 0.12 eV/Å. Atoms tagged 0 stayed where the potentials put them, and those tagged 2 moved as one body. The undoped stacks' and crystalline oxides' values were calculated beforehand in the DFT code, with the same PAW files. A threshold shift is the vacuum step of a blank, which is the same stack with a layer of HfO₂, less this stack's.", "check_against_measurements": "This method missed its check: for six elements, differences between mean shifts were 0.32 V off, where 0.25 was allowed and predicting no change gives 0.44. That supports a large change's direction, and not its size. The other quantities are unchecked. Measured with Sr alone, in other stacks: the most negative of five caps of unknown dose (Kirsch et al., Applied Physics Letters, 2008), whose shifts were 0.25 to 0.6 V in size (Sivasubramani et al., VLSI Symposium 2007). No measured shift was compared for Th.", "limits": "There is no silicon channel, gate metal or fixed charge, and the layer was put at the interface by hand. The potentials have no explicit long-range electrostatics. PET-MAD's energies favour large dipoles more than r²SCAN's do, so it probably exaggerates differences between layers. The slab's free faces can set its gap. The melt's height is fixed by an assumed volume for each oxide, which the added thickness mostly repeats.", "note": "This is one small glass. Its step scatters from glass to glass by 0.6 to 1.2 V, depending on the layer, so only the mean of many is a prediction. A state's shares are as the DFT code divides it among the atoms, and another division would give other shares.", "zero_of_the_shifts": "The blank only adds HfO₂ to HfO₂, which should shift nothing, yet its vacuum step lies 0.26 ± 0.05 V from that of the stack with no layer, for an unknown cause. So the zero of these shifts is unsure by about that much, and those from the blank were mostly more negative than the measured ones.", "threshold_shift_of_all_cells_V": {"mean": -0.555, "standard_error": 0.072, "cells": 128, "mean_from_the_stack_with_no_layer": -0.291}, "r2SCAN": {"vacuum_step_hafnia_less_silica_eV": -0.295, "slab_gap_eV": 3.758, "highest_filled_state_shares": {"O": 0.96, "Si": 0.0, "Hf": 0.04, "Th": 0.0, "Sr": 0.0}, "lowest_empty_state_shares": {"O": 0.39, "Si": 0.01, "Hf": 0.15, "Th": 0.43, "Sr": 0.01}, "threshold_shift_V": -1.324, "largest_force_left_eV_per_angstrom": 0.109, "dopants": {"Sr": {"effective_coordination_number": 6.89, "oxygen_bond_angstrom": 2.628, "share_of_its_oxygens_on_Si": 0.13, "share_of_its_oxygens_on_Hf": 1.0}, "Th": {"effective_coordination_number": 5.06, "oxygen_bond_angstrom": 2.305, "share_of_its_oxygens_on_Si": 0.46, "share_of_its_oxygens_on_Hf": 0.64}}, "Si_O_Si_bridges": 40, "oxygens_on_one_Si": 16, "O_O_bonds": 0}, "structure_from_the_learned_potentials": {"cell_angstrom": [10.5, 10.5, 30.0], "elements": "O O O O O O Si Si O Si Si O Si Si O O O Si O O O O O Si O Si O O O O O O Si O O Si Si Si O Si O O O O Si O O O Si O O Si Si Si O Si O O O Si O Si O O O Si O O O Si O O O Hf O Hf O O Hf O O O O O Hf Hf O O O O O O Hf O Hf O O O O Hf O O O O O O Hf Hf Hf Hf O O Hf O O O Hf Hf O O O Hf O O O Hf Hf Hf O Hf O O O Hf Hf O O Hf O O O O O Hf Th O Th O O Sr O O O Th O O Sr Th O Th Th O O O O O", "tags": "0100101101011100000011111000011001011101100101010000111000100011111111112112211222121222121121121111222111121211222221222121222221211211121121111111111111111111111111", "positions_angstrom": [[6.141, 8.973, 7.594], [3.808, 6.142, 13.66], [9.391, 1.949, 9.354], [10.166, 5.298, 6.548], [0.817, 7.871, 10.279], [6.963, 2.756, 8.706], [8.352, 3.201, 9.464], [2.637, 9.997, 12.979], [1.742, 6.793, 5.776], [4.33, 8.708, 10.774], [8.683, 5.002, 7.154], [8.8, 0.505, 11.416], [8.71, 3.537, 12.564], [4.613, 6.985, 14.777], [5.403, 3.307, 6.748], [3.148, 7.397, 7.952], [1.824, 9.548, 8.277], [3.17, 6.574, 6.548], [3.683, 3.306, 8.726], [4.172, 9.455, 9.343], [5.662, 9.162, 11.592], [4.322, 3.84, 15.899], [9.754, 8.886, 12.474], [3.451, 3.474, 10.325], [4.428, 7.106, 10.523], [0.199, 6.823, 6.298], [8.494, 9.266, 6.87], [4.538, 7.1, 5.819], [6.724, 8.22, 5.298], [3.708, 2.101, 11.166], [2.517, 2.909, 13.372], [7.877, 6.436, 6.932], [0.592, 8.653, 8.864], [2.063, 4.178, 10.733], [10.077, 9.801, 9.347], [9.034, 0.43, 9.812], [10.433, 7.678, 11.631], [6.327, 8.744, 13.003], [7.638, 0.006, 9.108], [7.811, 6.268, 11.888], [3.44, 9.727, 17.251], [3.407, 5.007, 6.799], [8.854, 4.558, 8.727], [8.472, 4.888, 15.848], [5.357, 8.448, 6.237], [5.142, 2.795, 13.33], [4.016, 9.436, 6.579], [3.903, 0.526, 13.377], [8.147, 7.855, 6.088], [7.968, 3.675, 6.468], [6.979, 1.038, 6.761], [7.304, 10.127, 7.581], [3.837, 2.073, 12.8], [5.279, 5.77, 10.193], [7.405, 9.88, 13.432], [4.506, 4.257, 7.715], [0.11, 7.644, 7.7], [5.345, 5.358, 8.628], [5.952, 6.239, 15.352], [3.329, 9.028, 8.027], [9.567, 7.525, 5.32], [6.842, 2.643, 7.096], [8.166, 3.42, 11.037], [9.199, 6.712, 11.208], [3.679, 5.7, 18.447], [8.911, 10.229, 12.829], [4.557, 4.538, 10.956], [1.443, 0.479, 12.577], [6.79, 5.941, 10.7], [10.052, 4.449, 15.75], [3.088, 9.05, 11.738], [2.305, 9.095, 14.267], [10.371, 3.584, 24.7], [0.718, 1.839, 13.908], [10.322, 5.157, 21.047], [10.369, 10.275, 23.174], [5.12, 9.156, 22.887], [8.815, 5.229, 18.876], [5.122, 5.179, 19.926], [5.119, 6.434, 22.688], [5.12, 3.905, 22.878], [6.868, 3.585, 24.697], [6.225, 4.696, 18.114], [8.619, 9.16, 22.881], [6.754, 9.47, 19.036], [6.87, 5.023, 23.168], [10.372, 6.391, 24.64], [10.367, 1.141, 24.651], [6.71, 9.312, 16.817], [1.619, 9.155, 22.883], [1.45, 7.478, 17.561], [3.382, 5.059, 21.065], [1.619, 7.682, 24.271], [3.152, 10.359, 21.042], [1.656, 0.67, 17.356], [8.62, 3.91, 22.885], [6.892, 5.486, 20.901], [8.133, 7.789, 19.154], [10.258, 2.382, 20.596], [3.473, 7.735, 18.064], [5.127, 1.184, 22.69], [8.62, 6.437, 22.685], [3.367, 8.831, 24.702], [10.336, 10.145, 21.108], [2.746, 7.642, 20.02], [3.01, 2.052, 18.02], [6.277, 2.622, 18.406], [1.62, 2.436, 24.276], [8.729, 6.354, 20.521], [5.119, 7.684, 24.274], [10.342, 3.444, 12.682], [5.702, 0.625, 18.414], [10.372, 5.021, 23.168], [3.37, 6.388, 24.643], [1.624, 6.432, 22.685], [10.368, 8.832, 24.698], [3.37, 10.269, 23.173], [10.087, 8.603, 18.294], [6.869, 6.391, 24.642], [6.87, 8.833, 24.7], [8.621, 1.189, 22.69], [1.653, 9.222, 20.686], [1.622, 3.902, 22.881], [9.386, 7.497, 16.709], [3.371, 3.582, 24.698], [3.371, 5.021, 23.168], [8.619, 7.687, 24.27], [5.121, 2.437, 24.272], [3.372, 1.14, 24.643], [8.91, 0.925, 20.501], [1.616, 1.182, 22.693], [5.445, 7.852, 18.754], [0.246, 9.701, 16.551], [6.87, 10.275, 23.175], [10.079, 3.554, 19.022], [1.189, 9.859, 18.898], [3.583, 7.275, 16.009], [8.62, 2.437, 24.277], [0.617, 5.375, 14.863], [8.758, 10.208, 18.697], [6.874, 1.142, 24.65], [8.092, 5.055, 12.929], [7.12, 10.325, 20.834], [1.651, 5.926, 20.436], [2.636, 4.052, 17.135], [7.894, 2.674, 13.63], [6.331, 3.879, 14.781], [0.886, 6.992, 12.732], [9.651, 0.504, 14.014], [2.752, 2.309, 20.671], [0.19, 1.928, 17.895], [7.147, 7.377, 12.843], [8.105, 2.389, 19.069], [7.447, 6.478, 17.229], [5.018, 3.231, 19.855], [1.532, 4.239, 19.332], [8.881, 0.97, 16.382], [1.964, 5.062, 12.75], [6.483, 2.076, 16.376], [5.127, 0.082, 16.187], [0.989, 7.801, 15.412], [0.123, 7.514, 20.061], [1.841, 1.349, 15.493], [0.267, 4.523, 17.198], [10.107, 2.91, 15.296], [5.226, 8.492, 14.212]]}, "structure_after_r2SCAN": {"cell_angstrom": [10.5, 10.5, 30.0], "elements": "O O O O O O Si Si O Si Si O Si Si O O O Si O O O O O Si O Si O O O O O O Si O O Si Si Si O Si O O O O Si O O O Si O O Si Si Si O Si O O O Si O Si O O O Si O O O Si O O O Hf O Hf O O Hf O O O O O Hf Hf O O O O O O Hf O Hf O O O O Hf O O O O O O Hf Hf Hf Hf O O Hf O O O Hf Hf O O O Hf O O O Hf Hf Hf O Hf O O O Hf Hf O O Hf O O O O O Hf Th O Th O O Sr O O O Th O O Sr Th O Th Th O O O O O", "tags": "0100101101011100000011111000011001011101100101010000111000100011111111112112211222121222121121121111222111121211222221222121222221211211121121111111111111111111111111", "positions_angstrom": [[6.141, 8.973, 7.594], [3.904, 6.082, 13.592], [9.391, 1.949, 9.354], [10.166, 5.298, 6.548], [0.835, 7.861, 10.264], [6.963, 2.756, 8.706], [8.354, 3.197, 9.465], [2.667, 9.95, 12.95], [1.742, 6.793, 5.776], [4.363, 8.694, 10.762], [8.683, 5.002, 7.154], [8.804, 0.498, 11.414], [8.766, 3.514, 12.544], [4.682, 6.92, 14.731], [5.403, 3.307, 6.748], [3.148, 7.397, 7.952], [1.824, 9.548, 8.277], [3.17, 6.574, 6.548], [3.683, 3.306, 8.726], [4.172, 9.455, 9.343], [5.7, 9.15, 11.569], [4.397, 3.7, 15.825], [9.75, 8.853, 12.432], [3.422, 3.429, 10.312], [4.463, 7.099, 10.496], [0.199, 6.823, 6.298], [8.494, 9.266, 6.87], [4.538, 7.1, 5.819], [6.724, 8.22, 5.298], [3.737, 2.05, 11.118], [2.578, 2.862, 13.324], [7.877, 6.436, 6.932], [0.592, 8.653, 8.864], [2.015, 4.088, 10.71], [10.077, 9.801, 9.347], [9.036, 0.429, 9.814], [10.431, 7.642, 11.601], [6.362, 8.713, 12.977], [7.638, 0.006, 9.108], [7.845, 6.233, 11.858], [3.544, 9.639, 17.202], [3.407, 5.007, 6.799], [8.854, 4.558, 8.727], [8.578, 4.852, 15.792], [5.357, 8.448, 6.237], [5.216, 2.738, 13.24], [4.016, 9.436, 6.579], [3.935, 0.48, 13.324], [8.147, 7.855, 6.088], [7.968, 3.675, 6.468], [6.979, 1.038, 6.761], [7.304, 10.127, 7.581], [3.894, 2.024, 12.75], [5.271, 5.738, 10.202], [7.43, 9.852, 13.423], [4.506, 4.257, 7.715], [0.11, 7.644, 7.7], [5.345, 5.358, 8.628], [6.026, 6.182, 15.302], [3.329, 9.028, 8.027], [9.567, 7.525, 5.32], [6.842, 2.643, 7.096], [8.176, 3.412, 11.032], [9.192, 6.709, 11.119], [3.771, 5.625, 18.39], [8.931, 10.201, 12.814], [4.483, 4.538, 10.953], [1.468, 0.419, 12.527], [6.779, 5.847, 10.726], [10.147, 4.377, 15.715], [3.112, 8.992, 11.719], [2.34, 9.044, 14.229], [10.502, 3.507, 24.632], [0.775, 1.792, 13.855], [10.45, 5.064, 20.968], [10.5, 10.198, 23.106], [5.251, 9.08, 22.819], [8.924, 5.167, 18.822], [5.238, 5.128, 19.868], [5.25, 6.358, 22.62], [5.251, 3.828, 22.81], [6.999, 3.508, 24.629], [6.342, 4.637, 18.047], [8.75, 9.083, 22.814], [6.865, 9.409, 18.992], [7.001, 4.946, 23.1], [10.503, 6.314, 24.572], [10.498, 1.064, 24.583], [6.837, 9.293, 16.786], [1.75, 9.078, 22.815], [1.541, 7.413, 17.528], [3.508, 4.993, 21.001], [1.75, 7.606, 24.203], [3.282, 10.269, 20.971], [1.767, 0.588, 17.295], [8.752, 3.833, 22.818], [7.018, 5.408, 20.836], [8.248, 7.724, 19.105], [10.406, 2.278, 20.539], [3.578, 7.659, 18.004], [5.258, 1.107, 22.622], [8.751, 6.36, 22.617], [3.498, 8.754, 24.634], [10.445, 10.053, 21.046], [2.866, 7.57, 19.959], [3.172, 1.936, 17.92], [6.408, 2.573, 18.378], [1.751, 2.359, 24.208], [8.856, 6.283, 20.463], [5.25, 7.607, 24.206], [10.391, 3.397, 12.642], [5.822, 0.581, 18.386], [10.503, 4.944, 23.1], [3.501, 6.311, 24.576], [1.755, 6.355, 22.618], [10.499, 8.755, 24.63], [3.501, 10.192, 23.105], [10.2, 8.538, 18.269], [7.0, 6.314, 24.574], [7.001, 8.756, 24.632], [8.752, 1.112, 22.622], [1.777, 9.147, 20.632], [1.753, 3.826, 22.814], [9.489, 7.453, 16.666], [3.502, 3.505, 24.631], [3.502, 4.944, 23.101], [8.75, 7.61, 24.202], [5.252, 2.36, 24.204], [3.503, 1.063, 24.575], [9.038, 0.848, 20.455], [1.747, 1.106, 22.625], [5.565, 7.765, 18.672], [0.343, 9.639, 16.517], [7.001, 10.198, 23.107], [10.195, 3.491, 19.001], [1.298, 9.804, 18.856], [3.64, 7.159, 15.955], [8.751, 2.36, 24.209], [0.769, 5.265, 14.839], [8.866, 10.148, 18.659], [7.005, 1.065, 24.583], [8.2, 5.05, 12.907], [7.237, 10.248, 20.788], [1.785, 5.845, 20.364], [2.723, 3.958, 17.104], [7.953, 2.644, 13.603], [6.366, 3.798, 14.76], [0.854, 6.929, 12.707], [9.698, 0.461, 13.989], [2.899, 2.205, 20.599], [0.331, 1.872, 17.845], [7.19, 7.353, 12.804], [8.23, 2.342, 19.036], [7.556, 6.423, 17.185], [5.134, 3.182, 19.795], [1.67, 4.137, 19.272], [8.98, 0.891, 16.364], [2.024, 5.022, 12.709], [6.61, 2.034, 16.344], [5.231, 0.077, 16.185], [1.034, 7.73, 15.385], [0.243, 7.437, 20.02], [1.89, 1.294, 15.429], [0.347, 4.458, 17.167], [10.173, 2.841, 15.26], [5.264, 8.439, 14.181]]}, "run_times": ["melt and quench of 2 cells with the learned potential PET-MAD, 64 runs (166 atoms): 2,112 to 5,669 s each on 4 vCPUs (AMD EPYC, Intel Xeon).", "r²SCAN relaxation, 128 runs (166 atoms): 172 to 1,540 s each on 16 vCPUs (AMD EPYC, Intel Xeon).", "HSE06 single point, 4 runs (166 atoms): 456 to 964 s each on 16 vCPUs (AMD EPYC, Intel Xeon)."]}